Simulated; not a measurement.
{"formula": "Rb2BaZn3F12", "space_group": "R-3m", "property": "relaxed structure and formation energy", "method": {"name": "r²SCAN", "program": "dft", "known_error": "On oxides and halides in our tests, it missed measured formation enthalpies by 0.07 eV per atom and volumes by 1% on average. Its competing phases and elements may have used any of our builds. Put on one zero, their energies agreed within 0.13 meV per atom in nine of ten, but about one magnetic run in fifty ended in another state."}, "notes": ["A learned potential took the relaxation's first steps, and DFT finished it. No distortion of lower symmetry was looked for, except any that an order of spins or orbitals brings, so the crystal may be unstable against one.", "The hull is built from a list of measured and predicted phases of these elements, in the same method. Most of those were relaxed by a learned potential and then loosely by DFT, which in a few left the potential's cell as it was.", "The states at the Fermi level are averaged over about 0.1 eV.", "A label such as F1 counts that element's sites, in the structure's order.", "The formation energy is relative to bcc Rb, bcc Ba, hcp Zn and F₂ molecules.", "Our list of phases has no other structure of this formula, so none was compared.", "Without a U, r²SCAN can turn an insulating oxide or halide with moments into a metal.", "r²SCAN can give a metal moments that are too large, or that the real one lacks, and can choose the wrong order."], "caution": "Some of these results are doubtful; see the notes after them.", "structure": {"cell": {"a": 7.537, "c": 17.052}, "sites": [["Rb", "6c", 0, 0, 0.3927], ["Ba", "3a", 0, 0, 0], ["Zn", "9d", 0.5, 0, 0.5], ["F", "18h", 0.1261, 0.8739, 0.144], ["F", "18h", 0.1421, 0.8579, 0.7254]], "relaxed_in": "r²SCAN", "before_relaxation": {"source": "a calculated one from the Alexandria database", "space_group": "R-3m", "cell": {"a": 7.688, "c": 17.48}, "sites": [["Rb", "6c", 0, 0, 0.3894], ["Ba", "3a", 0, 0, 0], ["Zn", "9d", 0.5, 0, 0.5], ["F", "18h", 0.1264, 0.8736, 0.1443], ["F", "18h", 0.1442, 0.8558, 0.725]]}}, "values": {"formation_energy_eV_per_atom": -2.708, "energy_above_hull_meV_per_atom": 12, "cohesive_energy_eV_per_atom": 3.73, "band_gap_eV": 0.0, "states_at_fermi_level_per_eV_per_atom": 0.21, "unenhanced_sommerfeld_coefficient_mJ_per_K2_per_mol_of_atoms": 0.49, "density_g_per_cm3": 4.35, "volume_Å3_per_atom": 15.53, "magnetic_order": "ferromagnetic", "kind_of_order_is_decided_in_this_method": false, "net_moment_μB_per_formula_unit": 2.0, "dimensions_of_bonding": 3, "is_polar": false, "nearest_neighbours_Å": {"Zn–F": 1.87, "Ba–F": 2.69, "Rb–F": 2.74}, "neighbours": {"Rb": "9 F (3 at 2.74, 3 at 3.07 and 3 at 3.50 Å) [6 more F at 3.78 Å]", "Ba": "12 F (6 at 2.69 and 6 at 2.96 Å) [distorted BaF₁₂ icosahedron]", "Zn": "6 F (2 at 1.87 and 4 at 2.00 Å) [ZnF₆ octahedron, angles 86 to 94°]", "F1": "2 Zn at 2.00 Å (140° apart), 1 Ba at 2.96 Å and 2 Rb at 3.07 and 3.50 Å", "F2": "1 Zn at 1.87 Å, 1 Ba at 2.69 Å and 1 Rb at 2.74 Å"}, "shortest_distances_of_other_pairs_Å": {"Ba–Zn": 3.58, "Rb–Rb": 3.66, "Zn–Zn": 3.77}, "lowest_mixture_of_other_formulas": [{"formula": "RbZn2F6", "space_group": "Pnma", "share_of_atoms": 0.367, "formation_energy_eV_per_atom": -2.456, "structure_is_by_analogy": true}, {"formula": "Ba2Zn2F9", "space_group": "Pnma", "share_of_atoms": 0.337, "formation_energy_eV_per_atom": -3.174, "structure_is_by_analogy": true}, {"formula": "Rb2ZnF5", "space_group": "P4/mmm", "share_of_atoms": 0.267, "formation_energy_eV_per_atom": -2.545, "structure_is_from": "Alexandria"}, {"formula": "RbBaF6", "space_group": "Pm-3", "share_of_atoms": 0.03, "formation_energy_eV_per_atom": -2.366, "structure_is_from": "Alexandria"}], "energy_above_that_mixture_meV_per_atom": 12}, "notes_on_the_results": {"notes": ["Through its 12 F, Ba shares faces with 6 Zn. Through its 6 F, Zn shares faces with 2 Ba, and corners with 4 Zn (Zn–F–Zn 140°). That count leaves out Rb.", "The magnetic order is undecided, since the lowest states are too close to rank with confidence.", "Its Fermi level lies about 0.3 eV below a gap of about 6.0 eV, with 2 holes between them for every 18 atoms."]}, "run_times": {"relaxation_and_ground_state": ["The learned potential PET-MAD, first guess at the structure, which DFT may not use (18 atoms): 10 s on 4 vCPUs (AMD EPYC).", "r²SCAN single point, 3 runs (18 atoms): from 15 s (98 k-points, light settings) to 30 s (50 k-points, spin-polarised) on 4 vCPUs (Intel Xeon), summing to 70 s.", "r²SCAN single point, 12 runs (spin-polarised): from 13 s (18 atoms, 128 k-points, light settings) to 59 s (72 atoms, 64 k-points, light settings) on 16 vCPUs (Intel Xeon), summing to 5.7 min.", "r²SCAN relaxation (18 atoms, 175 k-points, spin-polarised, 6 steps): 28 s on 16 vCPUs (Intel Xeon).", "r²SCAN single point with band energies, 2 runs (18 atoms, 400 k-points, spin-polarised): 23 s (bands at 3 k-points) and 42 s (bands at 101 k-points) on 16 vCPUs (Intel Xeon).", "Together these used 2.0 vCPU-hours."]}}